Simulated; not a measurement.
{"formula": "TaNi14Sn", "space_group": "P4/mmm", "property": "orbital make-up of the electronic states", "method": {"name": "r²SCAN, with Löwdin's projections of the states", "program": "our DFT code", "known_error": "In our tests on 61 crystals, our DFT code and VASP agreed within 0.05 eV on a centre and 1 point on a share nine times in ten, but another choice of orbitals often changes a share by 10 to 60% of itself, and typically moves a centre by 0.1 eV, or by 0.3 for an early metal's d and 0.7 for a metal's p."}, "notes": ["Our DFT code projects the states on free atoms' orbitals, made orthogonal by Löwdin's method, and our own script averages over energy, so counts and shares are approximate.", "A shell's centre is the mean energy of the middle 80% of its filled states, over all its element's atoms, and its marks are the means around their 10% and 90% points. Its count includes its share of the bonds, so a formally empty shell has one too.", "Energies are from the Fermi level, and states are counted down to −12 eV, or −17 for Ta 5d, Sn 5s and Sn 5p. A shell may have gaps between its marks, so its centre is a mean and needn't be a level. Weight in a distant band can pull a mark far out, and the centre too.", "Densities of states are of both spins, and are converged to about 5%, except beside narrow peaks and in dips. Those at the Fermi level are averaged over about 0.1 eV, so beside a steep edge they take in its tail.", "The rest of the states lies in shells that aren't named, such as most elements' outer s, or in no orbital, as between the atoms. Most metals' empty p shells aren't projected on, so their neighbours' counts and shares take in part of that weight.", "These states are calculated without spin–orbit coupling, which would split Sn 5p and Ta 5d.", "The remaining notes are on the crystal's structure and ground state.", "r²SCAN can give a metal moments that are too large, or that the real one lacks, and can choose the wrong order."], "caution": "The crystal's structure or ground state is in some doubt; see the notes after the results.", "structure": {"cell": {"a": 5.073, "c": 7.104}, "sites": [["Ta", "1a", 0, 0, 0], ["Ni", "1b", 0, 0, 0.5], ["Ni", "1d", 0.5, 0.5, 0.5], ["Ni", "2e", 0, 0.5, 0.5], ["Ni", "2f", 0, 0.5, 0], ["Ni", "8r", 0.2472, 0.2472, 0.2634], ["Sn", "1c", 0.5, 0.5, 0]], "relaxed_in": "r²SCAN", "starting_structure": "a calculated one from the Alexandria database"}, "values": {"filled_shells": {"Ta 5d": {"electrons_per_atom": 4.1, "centre_eV": -3.51, "lower_mark_eV": -5.5, "upper_mark_eV": -1.1}, "Ni 3d": {"electrons_per_atom": 8.8, "centre_eV": -2.23, "lower_mark_eV": -4.1, "upper_mark_eV": -0.7}, "Sn 5s": {"electrons_per_atom": 1.4, "centre_eV": -9.19, "lower_mark_eV": -10.6, "upper_mark_eV": -4.0}, "Sn 5p": {"electrons_per_atom": 3.1, "centre_eV": -4.87, "lower_mark_eV": -7.2, "upper_mark_eV": -1.8}}, "states_at_the_fermi_level_per_eV_per_atom": 1.07, "mean_states_per_eV_per_atom_in_ranges_from_the_fermi_level": {"−1.5 to 0 eV": 1.72, "−0.3 to 0 eV": 0.8, "0 to 0.3 eV": 1.06, "0 to 1.5 eV": 0.61}, "shares_at_the_fermi_level_percent": {"Ni 3d": 90, "Ta 5d": 3, "Sn 5p": 1, "the rest": 6}, "states_at_the_fermi_level_per_eV_per_atom_of_its_element": {"Ta 5d": 0.51, "Ni 3d": 1.09, "Sn 5s": 0.058, "Sn 5p": 0.17}}, "ground_state": {"method": "r²SCAN", "program": "our DFT code", "energy_above_hull_meV_per_atom": 54, "magnetic_order": "antiferromagnetic", "kind_of_order_is_decided_in_this_method": false}, "notes_on_the_results": {"notes": ["Within 1.5 eV of the Fermi level the density of states, per eV and atom and averaged over about 0.1 eV, is highest (2.84) at the lower end of that range. Within 1.5 eV of the Fermi level it is lowest (0.41) at the upper end of that range.", "The remaining notes are on the crystal's structure and ground state.", "The magnetic order is undecided, since the lowest states are too close to rank with confidence."]}, "run_times": {"this_property": ["Our DFT code, r²SCAN single point with density of states (32 atoms, 147 k-points, 845-point k-mesh for the density of states, spin-polarised): 4.1 min on 16 vCPUs (Intel Xeon)."]}}